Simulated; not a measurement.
{"material": "amorphous La₂Si₂O₇", "defect": "Ni in place of Si", "method": "These results are calculated by density functional theory, in the hybrid HSE06 unless a key names another functional. The film is modelled by 6 periodic cells, with no surface, which were chosen from 8 for a low energy, a wide gap and few dangling bonds. First the learned potential PET-MAD-S 1.6 quenched them from the melt at about 70 K/ps, with springs to keep hot anions from pairing. r²SCAN then aged each by keeping whichever of over 100 local disturbances lowered it, and r²SCAN+rVV10 relaxed it to zero stress. Plain r²SCAN then relaxed its atoms once more. Each site is a random Si atom of a cell. The film only relaxes about the defect, and isn't melted or annealed with it, so an impurity that was there during growth may be bonded otherwise. Our plane-wave PAW DFT code relaxed each charge at fixed volume and spin, first in r²SCAN (500 eV) from distorted starts and from the neighbouring charges' structures, and then in HSE06 (450 eV) from the best of those, and at some sites also from the bond that two holes make in the cell with nothing added, at Γ. Spin–orbit coupling and zero-point motion are left out. Charged cells have Kumagai and Oba's correction, and vertical levels that of Gake et al., both in our own code, with the film's dielectric constants from perturbation theory in r²SCAN, at Γ in one to three of its cells. A carrier that is trapped away from the defect gets a point charge of its own, even in a neutral cell. Where such a neutral has one pair and no spin, the defect's point charge is shifted by the dipole of the ions' moves. With a distant carrier the correction is rough, and can be off by more than the error stated below.", "known_error": "In our tests, mostly on vacancies, H and main-group guests in oxides and nitrides, a site's thermodynamic level in HSE06 moved by 0.05 eV in VASP at the same structures (root mean square), by 0.2 in a cell four times as large, and by 0.2 with 60% more starts, which moved a mean of six sites by 0.1. Most hardly moved, and a few by 1 eV or more. Those starts moved HSE06's vertical levels by 0.4 eV, and formation energies in both HSE06 and r²SCAN by 0.2, apart from two sites in Si₃N₄. Where we compared them, HSE06's gaps of such cells lay from about 1.5 eV under measured ones (SiO₂ and AlN) to about 1 over (Nb₂O₅), so whether a level near an edge is in a real film's gap isn't settled.", "check_against_measurements": "In HSE06, eleven vertical levels in amorphous oxides were 0.9 eV from measured absorption, photoemission and detrapping energies (root mean square), which misses our bar of 0.6, though an absorption also has the attraction that these leave out. The error in a change was 1.2 eV, against 2.1 for predicting none. HSE06's thermodynamic levels in two silicate glasses failed against redox potentials in melts: under 80% of pairs were in order, and changes were worse than predicting none. A melt compensates each charge and these cells don't, and the errors follow the defect's charge, by about 1 eV for each unit.", "definitions": "A level is the Fermi level at which two relaxed charges are equal in energy, whatever barrier lies between them. A vertical level keeps the atoms of its first charge, and has no attraction between electron and hole. Each method's edges are its own highest filled and lowest empty levels of the same cell with nothing added. They can be tail states, and they and the film's own traps can lie on the miscoordinated atoms that a fast quench leaves. U is the level at which a charge gains an electron less that at which it loses one. It is given only at sites where every carrier is on or beside the defect, and the spin on the Ni changes in both steps with no bond between anions made or broken, so its mean needn't be the difference of the mean levels. A carrier counts as spread if under about half of it lies in a sphere of 15 atoms' volume. So small a cell can't hold a shallow, hydrogen-like state. A state with no unpaired electron is spin-restricted. Each method has its own state of each charge, which is the lowest that it found before any correction, except that one with a spread carrier has to be 0.7 eV lower to count, and one with a carrier trapped elsewhere 0.5 eV. Charges that weren't tried can be lower, as the film itself can trap further carriers. A bond is any contact within 0.45 Å of the covalent radii's sum that no third atom bridges at over 80°. But two cations, or two anions, that have two N or O neighbours in common count as bonded only if they share a filled orbital near the gap. Formation energies have the Fermi level at the method's own valence edge, and exchange atoms with fcc Ni and Si. They leave out what the glass itself gained, where undoing the defect shows a gain. If the Ni held all the change, its formal valence would be the charge plus 4. An atom's spin or share is that in its Voronoi cell. Where a state lists contacts between the film's cations, two that have an N or O neighbour in common appear only if they share a filled orbital near the gap. A real bond can be missing from that list.", "charges_tried": ["+1", "0", "−1", "−2", "−3"], "site": "2 of 6", "place_angstrom": [5.8, 6.87, 2.28], "bonds_of_the_Si_that_was_there_in_r2scan": "O at 1.60, O at 1.61, O at 1.62, O at 1.65 Å", "the_host_cells_atoms_by_number_of_bonds_in_r2scan": {"La": {"6": 3, "7": 6, "8": 11}, "O": {"2": 3, "3": 46, "4": 21}, "Si": {"4": 20}}, "structure_before_relaxing_made_from_the_r2scan_host": {"lattice_angstrom": [[11.827, -0.189, -0.436], [-0.199, 11.083, 0.387], [-0.418, 0.364, 11.994]], "positions_angstrom": {"La1": [1.03, 6.84, 3.81], "La2": [10.43, 5.67, 6.01], "La3": [8.43, 5.66, 9.57], "La4": [3.99, 1.27, 1.88], "La5": [2.91, 9.39, 6.31], "La6": [5.82, 4.3, 0.14], "La7": [7.05, 10.59, 5.03], "La8": [8.84, 6.11, 2.24], "La9": [1.8, 6.75, 9.69], "La10": [2.69, 10.22, 9.88], "La11": [7.77, 9.98, 1.3], "La12": [11.55, 1.12, 1.29], "La13": [2.99, 3.25, 8.86], "La14": [9.23, 2.0, 6.92], "La15": [5.1, 6.84, 8.0], "La16": [2.03, 3.06, 4.61], "La17": [10.99, 10.38, 5.57], "La18": [5.8, 3.87, 4.61], "La19": [10.89, 8.59, 11.68], "La20": [8.29, 9.49, 8.28], "O21": [2.77, 7.09, 5.68], "O22": [8.95, 10.99, 6.29], "O23": [1.11, 5.15, 5.8], "O24": [4.07, 0.0, 7.26], "O25": [2.17, 2.31, 6.85], "O26": [2.13, 4.99, 2.81], "O27": [11.23, 2.18, 9.66], "O28": [1.05, 8.43, 1.99], "O29": [6.11, 4.75, 8.75], "O30": [0.45, 8.97, 9.79], "O31": [10.27, 4.05, 8.0], "O32": [6.45, 2.63, 1.75], "O33": [5.21, 0.39, 9.42], "O34": [1.73, 1.18, 9.04], "O35": [5.89, 10.26, 2.7], "O36": [4.79, 6.58, 1.01], "O37": [1.58, 9.41, 4.34], "O38": [9.56, 0.3, 8.83], "O39": [3.09, 4.09, 12.76], "O40": [-0.1, 6.92, 8.24], "O41": [9.83, 8.36, 1.66], "O42": [7.16, 8.4, 6.33], "O43": [2.78, 8.4, 11.36], "O44": [4.95, 7.71, 3.37], "O45": [5.21, 2.36, 7.78], "O46": [7.23, 3.42, 6.64], "O47": [10.95, 10.37, 3.06], "O48": [11.35, 2.41, 3.29], "O49": [6.78, 0.2, 7.2], "O50": [1.0, 4.36, 9.55], "O51": [6.89, 7.72, 9.32], "O52": [4.47, 0.16, -0.29], "O53": [9.88, 7.75, 9.54], "O54": [4.22, 6.35, 10.51], "O55": [8.41, 6.4, 4.69], "O56": [9.17, 1.73, 11.07], "O57": [7.08, 7.73, 1.85], "O58": [10.85, 7.92, 4.13], "O59": [8.65, 9.45, 3.68], "O60": [6.31, 5.38, 2.65], "O61": [6.08, 6.04, 5.99], "O62": [8.91, 3.49, 2.67], "O63": [4.16, 2.32, 3.9], "O64": [11.52, 1.29, 6.61], "O65": [6.67, 1.3, 11.32], "O66": [3.29, 8.36, 8.47], "O67": [7.57, 3.89, 11.29], "O68": [4.69, 9.82, 4.89], "O69": [1.9, 2.44, 2.27], "O70": [10.53, 5.81, 0.51], "O71": [3.0, 5.49, 7.84], "O72": [7.98, 9.22, 11.2], "O73": [10.54, 4.64, 10.42], "O74": [7.57, 2.56, 9.08], "O75": [4.69, 2.82, 10.55], "O76": [8.45, 6.34, 7.27], "O77": [5.42, 8.64, 11.3], "O78": [10.81, 5.09, 3.42], "O79": [3.41, 9.66, 2.52], "O80": [0.43, 6.75, 11.61], "O81": [10.78, 11.03, 11.55], "O82": [7.37, 1.86, 4.06], "O83": [1.22, 10.73, 7.26], "O84": [10.42, 8.93, 7.3], "O85": [7.2, 6.57, 11.58], "O86": [9.87, 3.5, 5.2], "O87": [1.48, 11.13, 2.13], "O88": [0.69, 4.02, 0.8], "O89": [3.65, 4.54, 5.53], "O90": [8.69, 1.0, 1.83], "Si91": [10.1, 8.98, 3.14], "Si92": [1.76, 9.68, 2.75], "Si93": [4.15, 7.63, 11.54], "Si94": [7.51, 6.82, 5.98], "Si95": [6.5, 3.36, 8.05], "Si96": [2.63, 5.58, 6.24], "Si97": [6.91, 8.04, 10.94], "Si98": [-0.56, 5.61, 12.13], "Si99": [1.21, 1.16, 7.49], "Si100": [10.27, 0.93, 10.11], "Si101": [11.28, 3.74, 9.22], "Si102": [10.29, 3.56, 3.65], "Si103": [7.83, 2.18, 2.52], "Si104": [4.75, 9.32, 3.36], "Si105": [7.74, 2.42, 10.74], "Si106": [2.14, 3.92, 1.61], "Si107": [11.1, 8.06, 8.48], "Si108": [5.38, 0.68, 7.8], "Si109": [5.1, 1.28, 10.8], "Ni110": [5.8, 6.87, 2.28]}}, "gap_in_hse06_ev": 5.89, "gap_in_r2scan_ev": 4.62, "levels": [{"charges": "+1/0", "above_valence_edge_in_hse06_ev": 1.53, "below_conduction_edge_in_hse06_ev": 4.36, "above_valence_edge_in_r2scan_ev": 0.41, "notes_on_hse06": ["Here a carrier lies mainly on the film's atoms beyond the defect's first neighbours at charge +1, in a trap that the film has anyway or that the defect made."]}, {"charges": "0/−1", "above_valence_edge_in_hse06_ev": 1.2, "below_conduction_edge_in_hse06_ev": 4.69, "above_valence_edge_in_r2scan_ev": 0.91, "notes_on_hse06": ["Here the spin changes on the atoms beside the Ni, and hardly on the Ni itself."]}, {"charges": "−1/−2", "above_valence_edge_in_hse06_ev": 2.7, "below_conduction_edge_in_hse06_ev": 3.19, "above_valence_edge_in_r2scan_ev": 2.16}, {"charges": "−2/−3", "above_valence_edge_in_hse06_ev": 4.58, "below_conduction_edge_in_hse06_ev": 1.31, "above_valence_edge_in_r2scan_ev": 3.42}, {"charges": "+1/−1", "above_valence_edge_in_hse06_ev": 1.36, "below_conduction_edge_in_hse06_ev": 4.53, "above_valence_edge_in_r2scan_ev": 0.66, "notes_on_hse06": ["Here a carrier lies mainly on the film's atoms beyond the defect's first neighbours at charge +1, in a trap that the film has anyway or that the defect made."]}], "vertical_levels": [{"from_charge": "0", "to_charge": "−1", "above_valence_edge_in_hse06_ev": 2.53, "below_conduction_edge_in_hse06_ev": 3.36}, {"from_charge": "−1", "to_charge": "0", "above_valence_edge_in_hse06_ev": 0.06, "below_conduction_edge_in_hse06_ev": 5.83}, {"from_charge": "−1", "to_charge": "−2", "above_valence_edge_in_hse06_ev": 4.13, "below_conduction_edge_in_hse06_ev": 1.76}, {"from_charge": "−2", "to_charge": "−1", "above_valence_edge_in_hse06_ev": 1.19, "below_conduction_edge_in_hse06_ev": 4.71}, {"from_charge": "−3", "to_charge": "−2", "above_valence_edge_in_hse06_ev": 3.17, "below_conduction_edge_in_hse06_ev": 2.73}], "u_by_charge_in_hse06_ev": {"−2": 1.88}, "states_in_hse06": [{"charge": "+1", "unpaired_electrons": 3, "carriers": "some trapped elsewhere in the film", "lowest_of_the_charges_tried_at_fermi_levels": "below 1.36 eV", "formation_energy_in_r2scan_ev": 7.81, "correction_included_in_hse06_ev": 0.21, "bonds_of_the_added_Ni": "O at 1.79, O at 1.81, O at 1.85, O at 1.87 Å", "new_bonds_between_anions": ["O47–O59 at 1.46 Å"], "atoms_with_most_spin": [{"atom": "Ni110", "spin": 2.11}, {"atom": "O57", "spin": 0.33, "from_the_added_atom_angstrom": 1.8, "bonds": "Ni at 1.79, La at 2.35, La at 2.51 Å"}, {"atom": "O60", "spin": 0.23, "from_the_added_atom_angstrom": 1.8, "bonds": "Ni at 1.85, La at 2.43, La at 2.48, La at 2.68 Å"}, {"atom": "O44", "spin": 0.15, "from_the_added_atom_angstrom": 1.8, "bonds": "Si at 1.58, Ni at 1.81 Å"}], "trapped_pairs": [{"what": "two holes, in a new bond", "mainly_on": [{"atom": "O47", "from_the_added_atom_angstrom": 5.7, "bonds": "O at 1.46, La at 2.42, La at 2.62 Å"}, {"atom": "O59", "from_the_added_atom_angstrom": 4.5, "bonds": "O at 1.46, Si at 1.70, La at 2.78 Å"}]}], "other_minima": [{"uncorrected_energy_over_this_in_hse06_ev": 0.59, "unpaired_electrons": 3}, {"uncorrected_energy_over_this_in_hse06_ev": 0.72, "unpaired_electrons": 1}, {"uncorrected_energy_over_this_in_hse06_ev": 0.82, "unpaired_electrons": 3}, {"uncorrected_energy_over_this_in_hse06_ev": 0.94, "unpaired_electrons": 3}, {"uncorrected_energy_over_this_in_hse06_ev": 0.93, "unpaired_electrons": 1}, {"uncorrected_energy_over_this_in_hse06_ev": 1.03, "unpaired_electrons": 5}, {"uncorrected_energy_over_this_in_hse06_ev": 1.14, "unpaired_electrons": 5}], "unpaired_electrons_tried_in_either_method": [1, 3, 5], "starts": {"HSE06": 14, "r²SCAN": 36}, "largest_force_ev_per_angstrom": 0.024, "relaxed_positions_of_atoms_that_moved_over_0.15_angstrom": {"La2": [10.66, 5.55, 6.13], "La4": [4.14, 1.46, 1.87], "La6": [5.67, 4.37, 0.16], "La7": [6.94, 10.7, 5.21], "La8": [8.68, 5.82, 1.8], "La10": [2.56, 10.18, 9.71], "La11": [7.2, 10.07, 1.12], "La12": [11.12, 1.13, 1.38], "La17": [10.97, 10.24, 5.65], "La19": [10.96, 8.58, 11.84], "La20": [8.31, 9.62, 8.41], "O26": [1.97, 4.89, 2.83], "O27": [11.4, 2.14, 9.74], "O28": [1.2, 8.43, 2.07], "O30": [0.41, 8.95, 9.99], "O31": [10.55, 3.88, 7.88], "O33": [5.02, 0.35, 9.51], "O35": [5.78, 10.38, 2.95], "O36": [4.76, 6.47, 0.88], "O37": [1.27, 9.36, 4.5], "O38": [9.51, 0.49, 8.87], "O41": [10.1, 7.61, 2.34], "O42": [7.26, 8.53, 6.43], "O44": [4.49, 7.92, 3.22], "O45": [5.3, 2.34, 7.96], "O47": [10.26, 10.23, 3.35], "O52": [5.15, 0.04, 0.08], "O53": [9.85, 7.74, 9.68], "O54": [4.27, 6.44, 10.38], "O55": [8.47, 7.02, 4.51], "O56": [9.3, 1.98, 11.09], "O57": [7.23, 7.87, 1.95], "O58": [10.92, 7.73, 4.86], "O59": [9.09, 9.54, 3.89], "O60": [6.4, 5.23, 2.58], "O61": [6.25, 6.18, 5.85], "O62": [8.92, 3.35, 2.56], "O65": [6.83, 1.41, 10.99], "O68": [4.7, 9.78, 5.1], "O70": [10.41, 5.77, 0.22], "O73": [10.62, 4.65, 10.26], "O74": [7.79, 2.86, 9.0], "O75": [4.5, 2.72, 10.71], "O76": [8.6, 6.34, 7.12], "O79": [3.17, 10.19, 2.92], "O83": [1.22, 10.67, 7.41], "O84": [10.41, 9.04, 7.54], "O86": [9.73, 3.56, 5.15], "O87": [0.73, 10.99, 2.44], "O90": [8.54, 0.87, 1.76], "Si91": [9.68, 7.95, 3.85], "Si92": [1.55, 9.75, 2.96], "Si94": [7.62, 7.01, 5.98], "Si101": [11.44, 3.67, 9.2], "Si104": [4.56, 9.48, 3.52], "Si105": [7.87, 2.61, 10.65], "Si107": [11.07, 8.08, 8.64]}}, {"charge": "0", "unpaired_electrons": 4, "carriers": "on or beside the defect", "formation_energy_in_r2scan_ev": 8.23, "bonds_of_the_added_Ni": "O at 1.78, O at 1.78, O at 1.81, O at 1.86 Å", "atoms_with_most_spin": [{"atom": "Ni110", "spin": 2.1}, {"atom": "O57", "spin": 0.98, "from_the_added_atom_angstrom": 1.9, "bonds": "Ni at 1.86, La at 2.50, La at 2.52 Å"}, {"atom": "O60", "spin": 0.36, "from_the_added_atom_angstrom": 1.8, "bonds": "Ni at 1.78, La at 2.50, La at 2.56, La at 2.73 Å"}, {"atom": "O44", "spin": 0.2, "from_the_added_atom_angstrom": 1.8, "bonds": "Si at 1.60, Ni at 1.78 Å"}], "other_minima": [{"uncorrected_energy_over_this_in_hse06_ev": 0.02, "unpaired_electrons": 2, "carriers": "some trapped elsewhere in the film"}, {"uncorrected_energy_over_this_in_hse06_ev": 0.1, "unpaired_electrons": 4, "carriers": "some trapped elsewhere in the film"}, {"uncorrected_energy_over_this_in_hse06_ev": 0.15, "unpaired_electrons": 2}, {"uncorrected_energy_over_this_in_hse06_ev": 0.2, "unpaired_electrons": 2, "carriers": "some trapped elsewhere in the film"}, {"uncorrected_energy_over_this_in_hse06_ev": 0.28, "unpaired_electrons": 4, "carriers": "some trapped elsewhere in the film"}, {"uncorrected_energy_over_this_in_hse06_ev": 0.51, "unpaired_electrons": 0}, {"uncorrected_energy_over_this_in_hse06_ev": 0.56, "unpaired_electrons": 2, "carriers": "some trapped elsewhere in the film"}], "unpaired_electrons_tried_in_either_method": [0, 2, 4], "starts": {"HSE06": 9, "r²SCAN": 29}, "largest_force_ev_per_angstrom": 0.038, "relaxed_positions_of_atoms_that_moved_over_0.15_angstrom": {"La11": [7.83, 10.14, 1.22], "O36": [4.65, 6.44, 0.96], "O44": [5.02, 7.9, 3.65], "O59": [8.57, 9.39, 3.56], "O60": [6.48, 5.24, 2.67], "O68": [4.63, 10.21, 4.75], "O72": [7.84, 9.34, 11.14], "O85": [7.2, 6.7, 11.71], "Ni110": [5.67, 6.8, 2.41]}}, {"charge": "−1", "unpaired_electrons": 3, "carriers": "on or beside the defect", "lowest_of_the_charges_tried_at_fermi_levels": "above 1.36 eV and below 2.70 eV", "formation_energy_in_r2scan_ev": 9.13, "correction_included_in_hse06_ev": 0.08, "bonds_of_the_added_Ni": "O at 1.78, O at 1.79, O at 1.84, O at 1.85 Å", "atoms_with_most_spin": [{"atom": "Ni110", "spin": 2.1}, {"atom": "O57", "spin": 0.3, "from_the_added_atom_angstrom": 1.8, "bonds": "Ni at 1.78, La at 2.32, La at 2.34 Å"}, {"atom": "O60", "spin": 0.24, "from_the_added_atom_angstrom": 1.8, "bonds": "Ni at 1.84, La at 2.44, La at 2.52, La at 2.61 Å"}, {"atom": "O44", "spin": 0.17, "from_the_added_atom_angstrom": 1.8, "bonds": "Si at 1.60, Ni at 1.79 Å"}], "other_minima": [{"uncorrected_energy_over_this_in_hse06_ev": 0.29, "unpaired_electrons": 1}], "unpaired_electrons_tried_in_either_method": [1, 3], "starts": {"HSE06": 3, "r²SCAN": 31}, "largest_force_ev_per_angstrom": 0.023, "relaxed_positions_of_atoms_that_moved_over_0.15_angstrom": {"O36": [4.69, 6.42, 0.95], "O37": [1.71, 9.3, 4.24], "O44": [4.9, 7.85, 3.62], "O60": [6.46, 5.19, 2.6], "O68": [4.62, 10.14, 4.82], "O79": [3.49, 9.73, 2.4]}}, {"charge": "−2", "unpaired_electrons": 2, "carriers": "on or beside the defect", "lowest_of_the_charges_tried_at_fermi_levels": "above 2.70 eV and below 4.58 eV", "formation_energy_in_r2scan_ev": 11.3, "correction_included_in_hse06_ev": 0.43, "bonds_of_the_added_Ni": "O at 1.93, O at 1.93, O at 1.95, O at 1.96 Å", "atoms_with_most_spin": [{"atom": "Ni110", "spin": 1.74}], "unpaired_electrons_tried_in_either_method": [0, 2], "starts": {"HSE06": 1, "r²SCAN": 24}, "largest_force_ev_per_angstrom": 0.037, "relaxed_positions_of_atoms_that_moved_over_0.15_angstrom": {"La4": [4.12, 1.28, 1.99], "La5": [3.05, 9.44, 6.11], "La6": [5.79, 4.39, 0.36], "La8": [8.67, 6.16, 2.23], "O28": [1.09, 8.35, 1.86], "O34": [1.77, 1.08, 8.93], "O35": [5.93, 10.46, 2.61], "O37": [1.78, 9.18, 4.15], "O44": [5.21, 8.24, 4.0], "O47": [11.08, 10.37, 3.17], "O57": [7.23, 7.87, 1.9], "O59": [8.77, 9.51, 3.8], "O60": [6.48, 5.16, 2.61], "O63": [4.2, 2.57, 3.85], "O68": [4.31, 10.62, 4.48], "O79": [3.54, 9.41, 2.23], "O83": [1.28, 10.74, 7.04], "O87": [1.6, 11.04, 2.13], "Si92": [1.93, 9.54, 2.58], "Si104": [4.75, 9.58, 3.29], "Ni110": [5.71, 6.96, 2.65]}}, {"charge": "−3", "unpaired_electrons": 1, "carriers": "on or beside the defect", "lowest_of_the_charges_tried_at_fermi_levels": "above 4.58 eV", "formation_energy_in_r2scan_ev": 14.72, "correction_included_in_hse06_ev": 0.84, "bonds_of_the_added_Ni": "O at 1.93, O at 1.93, O at 2.01, O at 2.03 Å", "atoms_with_most_spin": [{"atom": "Ni110", "spin": 1.13}, {"atom": "La1", "spin": -0.11, "from_the_added_atom_angstrom": 2.9, "bonds": "O at 2.30, O at 2.33, O at 2.37, O at 2.53, O at 2.72, O at 2.88 Å"}], "unpaired_electrons_tried_in_either_method": [1, 3], "starts": {"HSE06": 2, "r²SCAN": 22}, "largest_force_ev_per_angstrom": 0.049, "relaxed_positions_of_atoms_that_moved_over_0.15_angstrom": {"La1": [2.96, 6.55, 3.44], "La2": [10.62, 5.88, 5.71], "La4": [4.38, 1.44, 1.72], "La5": [2.73, 9.36, 6.27], "La10": [2.59, 10.13, 9.78], "La11": [7.38, 9.83, 1.35], "La12": [11.32, 0.88, 1.42], "La13": [3.14, 3.27, 9.03], "La14": [9.34, 2.15, 6.84], "La16": [2.12, 2.75, 4.51], "La17": [11.05, 10.42, 5.76], "La18": [5.92, 3.97, 4.47], "La19": [10.87, 8.66, 11.92], "La20": [8.27, 9.59, 8.43], "O21": [3.2, 7.03, 5.91], "O23": [1.14, 5.3, 5.89], "O25": [2.33, 2.32, 6.89], "O26": [2.16, 4.5, 2.75], "O27": [11.4, 2.21, 9.66], "O28": [0.74, 10.12, 2.06], "O30": [0.42, 8.96, 10.01], "O31": [10.43, 4.02, 7.95], "O32": [6.6, 2.42, 1.53], "O33": [5.08, 0.25, 9.46], "O34": [1.89, 1.28, 9.15], "O35": [5.76, 10.61, 2.98], "O36": [4.49, 6.31, 1.01], "O37": [1.82, 8.55, 3.99], "O38": [9.53, 0.5, 8.83], "O39": [2.99, 3.88, 12.57], "O41": [10.03, 8.32, 1.94], "O42": [7.28, 8.4, 6.43], "O44": [4.54, 8.18, 2.92], "O45": [5.26, 2.25, 7.91], "O46": [7.16, 3.34, 6.52], "O47": [10.59, 10.48, 3.44], "O48": [11.48, 2.49, 3.22], "O49": [6.76, 0.11, 7.31], "O52": [5.17, -0.15, 0.01], "O53": [9.87, 7.76, 9.71], "O56": [9.34, 2.03, 11.01], "O57": [7.23, 7.72, 1.72], "O58": [10.58, 8.22, 4.65], "O59": [8.31, 9.37, 3.65], "O60": [6.58, 4.97, 2.47], "O62": [9.03, 3.35, 2.53], "O63": [4.29, 2.41, 3.77], "O64": [11.66, 1.37, 6.69], "O65": [6.94, 1.23, 10.96], "O66": [3.1, 8.33, 8.44], "O68": [4.66, 9.72, 5.09], "O69": [1.87, 2.01, 2.0], "O71": [3.11, 5.32, 7.84], "O73": [10.67, 4.76, 10.32], "O74": [7.73, 2.73, 8.94], "O75": [4.68, 2.59, 10.77], "O77": [5.35, 8.49, 11.38], "O79": [3.21, 10.44, 2.92], "O80": [0.51, 6.77, 11.87], "O82": [7.44, 1.81, 3.93], "O83": [1.27, 10.71, 7.62], "O84": [10.39, 9.12, 7.6], "O87": [1.39, 11.02, 4.67], "O89": [3.57, 4.61, 5.25], "O90": [8.78, 0.87, 1.71], "Si91": [9.88, 9.01, 3.42], "Si92": [1.64, 10.03, 3.38], "Si93": [4.06, 7.49, 11.62], "Si99": [1.34, 1.23, 7.59], "Si103": [7.95, 2.06, 2.41], "Si104": [4.56, 9.66, 3.48], "Si105": [7.86, 2.51, 10.6], "Si106": [2.05, 3.54, 1.46], "Si107": [11.07, 8.12, 8.65], "Si109": [5.32, 1.11, 10.84], "Ni110": [5.7, 6.69, 2.56]}}]}